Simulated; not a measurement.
{"formula": "C2H8I3NSn", "space_group": "Pna2_1", "property": "point defect", "of": {"defect": "I vacancy", "site": ["I", "4a", 0.1702, 0.4941, 0.9122]}, "method": {"name": "r²SCAN+rVV10 supercell at one k-point, searched from several starting structures in PBEsol, corrected for its size, and set against HSE06's band edges", "program": "VASP 6.6.1, with our DFT code for the band edges and the permittivity, and pydefect 0.10.1 for the correction", "known_error": "Seven anion vacancies' levels were 0.6 eV from measured ones on average; formation energies were 0.5 eV off for Schottky and Frenkel pairs, nearly all in halides, and a like calculation of neutral oxygen vacancies was 0.8 eV off."}, "notes": ["Charges from +3 to −1 were calculated, in a supercell of 120 atoms whose images lie 11.9 Å apart. There, at one mean-value k-point, away from Γ, VASP relaxed 16 defect structures with PBEsol, and then, with r²SCAN+rVV10, the best at each charge that the defect held. A relaxation stops, often at its first step in the second functional, once it is predicted to gain under 4 meV more in the first or 8 meV in the second, and that gain is counted. One that runs out of steps may have up to 50 meV left. The size correction (after Kumagai and Oba) uses a static permittivity of 6 to 32 by axis. Of two sites it is on the one that is lowest at a charge of +1, by 0.12 eV in PBEsol. Its other charges were started only there, and on another site its levels may differ.", "The remaining notes are on the crystal's structure and ground state.", "The gap in r²SCAN+rVV10 is typically 20 to 30% too narrow, by our tests.", "With spin–orbit coupling a gap in r²SCAN+rVV10 is usually too narrow, so it needn't be nearer the real one than the gap without."], "caution": "Some of these results are doubtful; see the notes after them.", "structure": {"cell": {"a": 14.314, "b": 8.693, "c": 8.151}, "sites": [["N", "4a", 0.185, 0.0733, 0], ["H", "4a", 0.0621, 0.9463, 0.0379], ["H", "4a", 0.1081, 0.079, 0.7808], ["H", "4a", 0.1581, 0.1769, 0.0385], ["H", "4a", 0.2077, 0.955, 0.7789], ["H", "4a", 0.1376, 0.9595, 0.2122], ["H", "4a", 0.1678, 0.8371, 0.0434], ["H", "4a", 0.2226, 0.1591, 0.7675], ["H", "4a", 0.2538, 0.0735, 0.0366], ["Sn", "4a", 0.0032, 0.508, 0.1976], ["C", "4a", 0.1807, 0.0661, 0.8178], ["C", "4a", 0.1343, 0.9442, 0.08], ["I", "4a", 0.0766, 0.7565, 0.5061], ["I", "4a", 0.1083, 0.2806, 0.4077], ["I", "4a", 0.1702, 0.4941, 0.9122]], "relaxed_in": "r²SCAN+rVV10", "starting_structure": "a measured one from the Crystallography Open Database"}, "values": {"stable_charges": null, "transition_levels": null, "formation_energy_with_fermi_level_at_valence_band_top_eV": null, "formation_energy_with_fermi_level_in_mid_gap_eV": null}, "ground_state": {"method": "r²SCAN+rVV10", "program": "our DFT code", "energy_above_hull_meV_per_atom": 51, "magnetic_order": "none"}, "notes_on_the_results": {"notes": ["The band edges are HSE06's, by our DFT code, 3.3 eV apart. Aligned by the mean electrostatic potential, HSE06's valence-band top lies 0.21 eV below r²SCAN+rVV10's, and its conduction-band bottom 0.14 eV above r²SCAN+rVV10's, whose gap is 2.90 eV with the supercell's settings. These values leave out spin–orbit coupling, which narrows the ground state's gap by 0.13 eV. Unless it is said below, a deep level stays put while those edges move, so its depth changes by that edge's shift.", "The defect's levels aren't settled, since at a charge of +3 the whole cell rearranged. Started from the same rearrangement, the perfect supercell gains nothing that matters in PBEsol, so the rearrangement is the defect's own, and reaches too far for this cell.", "The study goes on without counting those runs of the defect, so none of the numbers below is settled. That leaves no calculated state at a charge of +3, though one there may be stable. It may lie far lower, so any formation energy below may be far too high, and any charge beyond those that were calculated is a guess. As the Fermi level rises through the gap, the defect's charge goes from +1 to 0, then −1. (+1/0) lies 1.69 eV above the valence-band top and 1.56 eV below the conduction-band bottom. (0/−1) lies 1.81 eV above the valence-band top and 1.44 eV below the conduction-band bottom.", "At a charge of +1, its 7 nearest H (at first 2.95 to 3.58 Å away) move by up to 0.3 Å outwards and 0.6 Å inwards, and its 2 nearest Sn (at first 3.04 to 3.34 Å away) move about 0.05 Å inwards. At a charge of 0, with one unpaired electron and 59% of the atoms' spin on one Sn, its 7 nearest H (at first 2.95 to 3.58 Å away) move by up to 0.5 Å outwards and 0.5 Å inwards, and its 2 nearest Sn (at first 3.04 to 3.34 Å away) move by 0.2 to 0.4 Å inwards. At a charge of −1, its 7 nearest H (at first 2.95 to 3.58 Å away) move by up to 0.5 Å outwards and 0.6 Å inwards, and its 2 nearest Sn (at first 3.04 to 3.34 Å away) move by 0.3 to 0.6 Å inwards, and two Sn have formed a bond of 3.10 Å.", "Formation energy, not settled: 1.38 eV with the Fermi level in mid-gap (−0.25 eV at the valence-band top and 0.00 eV at the conduction-band bottom), with a chemical potential, counted from the element at 0 K, of −0.78 eV for I, in equilibrium with elemental C, elemental Sn, solid CH₄ from the Materials Project, solid NH₄I from the Materials Project and solid SnI₂ (structure by analogy). By these energies the crystal can't form from H₂, I₂ and N₂ at 1000 K and 1 bar (−0.71 eV for H, −1.06 eV for I and −1.03 eV for N), so, of the growths that its competing phases allow, the one that needs the least of those gases is taken, whether or not it is the best. Under the conditions that favour it least, it costs 0.11 eV more. Where the energy is below zero, the defect would form until it had moved the Fermi level. These energies put the crystal 51 meV per atom above its competing phases of other formulas, so it is taken as level with them, which narrows the chemical potentials' range or fixes them.", "At a charge of 0 the defect can capture a hole from the valence-band top, which frees 1.69 eV. Its luminescence isn't settled, since its levels aren't, so these numbers are only for information. The atoms then move, by 11.7 amu^½ Å in mass-weighted distance, and give 0.95 eV to phonons, so the emission peaks at 0.74 eV. Of that relaxation, 0.21 eV is the correction for the cell's size, mostly for the ions' polarisation beyond it. The motion and its forces are only those within the cell. By the forces that set off that motion, the phonons' mean energy is 17 meV, and so the Huang–Rhys factor is 55. That makes the band 0.30 eV wide at half its height in the cold, and 0.53 eV at 300 K. The two states' parabolas cross 0.14 eV up, which is the classical barrier to capture without light. Any error in HSE06's gap passes into these energies.", "At a charge of +3 at least one starting structure didn't settle, or rearranged the whole cell, and is left out. It didn't settle on every site, so a lower one may have been missed.", "The remaining notes are on the crystal's structure and ground state.", "The crystal's relaxation moved far from the starting structure.", "The ground state's band edges weren't searched for again with spin–orbit coupling, so its gap with that may be too wide."]}, "run_times": {"this_property": ["Our DFT code, r²SCAN single point, 2 runs (60 atoms): 13 s (12 k-points) and 26 s (48 k-points) on 16 vCPUs (AMD EPYC).", "Our DFT code, r²SCAN single point with band energies, 4 runs (60 atoms): from 37 s (18 k-points, bands at 4 k-points) to 86 s (12 k-points, bands at 75 k-points) on 16 vCPUs, summing to 3.7 min.", "Our DFT code, HSE06 single point with band energies (60 atoms, 4 k-points, bands at 1 k-point): 2.6 min on 32 vCPUs (Intel Xeon).", "Our DFT code, r²SCAN DFPT Γ-point phonons, permittivity and Born charges with their ground state (60 atoms, 18 k-points, further k-points of its own for the field's response): 8.1 min on 16 vCPUs (AMD EPYC).", "pydefect, finite-size charge corrections, 16 runs: 2 to 4 s each on 4 vCPUs, summing to 45 s.", "Its runs, timed or not, include those on the perfect crystal, and any on an element, but not those behind its hull of competing phases."]}}